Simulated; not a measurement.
{"formula": "U3Ni3Sb4", "space_group": "I-43d", "property": "Mössbauer parameters", "of": {"nucleus": "121Sb"}, "method": {"name": "r²SCAN", "program": "dft", "known_error": "In our tests its isomer shifts missed 16 measured ones by 0.5 mm/s on average, and its quadrupole couplings missed 83 measured ones of various elements, three of them Sb's, by 10% in the median."}, "notes": ["The parameters are for atoms at rest. Velocities are for the γ ray of 37.13 keV. The coupling is eQVzz, for the ground level's tabulated quadrupole moment Q of −543 mb (Stone, IAEA, INDC(NDS)-0833, 2021).", "The hyperfine field rests on the calculated magnetic order, leaves out its orbital and dipolar parts, and isn't given as a value. At Sb in Pd₂MnSb it was 15% too large (Phys. Rev. C 13, OSTI 7362589).", "The isomer shift is against InSb, from the density at the nucleus by a straight line that is fitted to the measured shifts of 16 sites. In our tests that line put InSb itself at +0.47 mm/s, and not at zero. How well it ranks similar crystals hasn't been tested.", "Spin–orbit coupling is left out, which can move the gradients at and beside U and Sb. In our tests it moved some heavy elements' by next to nothing, and Bi's in Bi₂Se₃ by over half.", "The gradients are those of the magnetic state, whose order, uneven filling of the orbitals or slight distortion can give a site a gradient or an asymmetry that the structure's symmetry forbids.", "A range runs over a site's atoms, which the magnetic state makes differ.", "The remaining notes are on the crystal's structure and ground state.", "A partly filled 5f shell has several states in r²SCAN, and a calculation can end in one that is up to 0.1 eV per atom above the lowest, with another gap and another ranking of the magnetic orders.", "The ground state's moments on uranium are the spins alone, without the orbital moments that spin–orbit coupling brings. The real moments on uranium, and their order, may be quite different, or they may vanish.", "The ground state's band edges weren't searched for again with spin–orbit coupling, so its gap with that may be too wide. The ground state's two gaps alone don't show whether spin–orbit coupling has inverted the bands.", "r²SCAN can choose the wrong magnetic order, or give one to a crystal that really has none."], "caution": "The crystal's structure or ground state is in some doubt; see the notes after the results.", "values": {"sites": {"Sb": {"isomer_shift_mm_per_s": {"from": 1.44, "to": 1.47}, "quadrupole_coupling_mm_per_s": {"from": 4.73, "to": 5.98}, "Vzz_1e21_V_per_m2": {"from": -13.6, "to": -10.8}, "asymmetry": {"from": 0.04, "to": 0.12}, "contact_hyperfine_field_T": null}}}, "structure": {"cell": {"a": 9.436}, "sites": [["U", "12a", 0.375, 0, 0.25], ["Ni", "12b", 0.875, 0, 0.25], ["Sb", "16c", 0.0806, 0.0806, 0.0806]], "relaxed_in": "r²SCAN", "starting_structure": "a calculated one from the Materials Project"}, "ground_state": {"method": "r²SCAN", "program": "dft", "energy_above_hull_meV_per_atom": 0, "magnetic_order": "antiferromagnetic", "kind_of_order_is_decided_in_this_method": false}, "notes_on_the_results": {"notes": ["At Sb the calculation gives a contact hyperfine field of size 0.1 to 7.6 T.", "By Löwdin's projections, Sb's valence shell holds 1.47 s and 3.52 p electrons, of which the p orbital along the axis of Vzz holds 1.23 electrons, and the two across it 1.14 each on average. These counts move charge from anions to cations, so they compare only between sites with like neighbours, and to about 0.03 electron. In our tests an imbalance of under 0.2 electron followed the gradient poorly. In a few test crystals an s electron was worth about −19 mm/s of shift, and a p electron +1.", "The remaining notes are on the crystal's structure and ground state.", "The magnetic order is undecided, since the lowest states are too close to rank with confidence.", "In its magnetic order, a distortion strains the crystal by up to 0.5% and shifts atoms by up to 0.04 Å, which is averaged out in the structure that is given.", "Without spin–orbit coupling, a narrow gap in r²SCAN of a compound of Sb, Te, Hg or Tl can be too wide as well as too narrow."]}, "run_times": {"this_property": ["r²SCAN single point with electric field gradients (40 atoms, 54 k-points, spin-polarised): 35 min on 16 vCPUs (AMD EPYC).", "r²SCAN single point (40 atoms, 54 k-points, spin-polarised): 33 min on 16 vCPUs (AMD EPYC).", "Together these used 18 vCPU-hours."]}}